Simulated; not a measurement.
{"formula": "Bi2AuSe2", "space_group": "P2_1/m", "property": "Mössbauer parameters", "of": {"nucleus": "197Au"}, "method": {"name": "r²SCAN+rVV10", "program": "dft", "known_error": "Those of linear gold(I) were 11 to 38% too small, and those of square-planar gold(III) up to 1.9 mm/s off, most of all where the measured one is near zero."}, "notes": ["Spin–orbit coupling is left out, which can move the gradients at and beside Bi and Au. In our tests it moved some heavy elements' by next to nothing, and Bi's in Bi₂Se₃ by over half.", "The line was fitted to shifts from −1.47 to +2.45 mm/s, so one outside that range may be further off."], "caution": "The crystal's structure or ground state is in some doubt; see the notes after the results.", "structure": {"cell": {"a": 5.807, "b": 4.084, "c": 11.943, "beta": 100.43}, "sites": [["Bi", "2e", 0.1872, 0.25, 0.1303], ["Bi", "2e", 0.2875, 0.25, 0.5901], ["Au", "2e", 0.6622, 0.25, 0.9966], ["Se", "2e", 0.6627, 0.25, 0.2376], ["Se", "2e", 0.7865, 0.25, 0.5983]], "relaxed_in": "r²SCAN+rVV10", "starting_structure": "a calculated one from the Alexandria database"}, "values": {"sites": {"Au": {"isomer_shift_mm_per_s": null, "quadrupole_splitting_mm_per_s": 1.48, "Vzz_1e21_V_per_m2": 13.8, "asymmetry": 0.26, "Vzz_axis": "at 78° to its shortest bond (to Bi)"}}}, "ground_state": {"method": "r²SCAN+rVV10", "program": "dft", "energy_above_hull_meV_per_atom": 108, "magnetic_order": "none"}, "notes_on_the_results": {"notes": ["The parameters are for atoms at rest. Velocities are for the γ ray of 77.3 keV. The splitting has the sign of eQVzz, for the ground level's tabulated quadrupole moment Q of +547 mb (Stone, IAEA, INDC(NDS)-0833, 2021).", "At Au the isomer shift comes out as +2.97 mm/s.", "By Löwdin's projections in the DFT code, Au's d orbitals hold 9.68 electrons, and dxy + dx²−y² − (dxz + dyz)/2 − dz² is −0.08, with z along the axis of Vzz. These counts move charge from anions to cations, so they compare only between sites with like neighbours, and to about 0.03 electron. A positive imbalance makes Vzz more positive, but uneven p orbitals, which aren't counted, often outweigh it.", "The isomer shift is against a source in Pt, from the density at the nucleus by a straight line that is fitted to the measured shifts of 12 sites. It misses those by nearly a fifth of their range, so the shift isn't given as a value.", "The remaining notes are on the crystal's structure and ground state.", "The crystal's relaxation moved far from the starting structure.", "Spin–orbit coupling takes the ground state's density of states at the Fermi level from 0.19 to 0.23 per eV per atom."]}, "run_times": {"this_property": ["r²SCAN+rVV10 single point with electric field gradients (10 atoms, 1,400 k-points): 51 s on 16 vCPUs (Intel Xeon).", "r²SCAN+rVV10 single point with electric field gradients on a coarser k-mesh as a check (10 atoms, 704 k-points): 3.0 min on 4 vCPUs (Intel Xeon).", "r²SCAN+rVV10 single point (10 atoms, 324 k-points): 23 s on 16 vCPUs (AMD EPYC).", "Together these used 32 vCPU-minutes."]}}